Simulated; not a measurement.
{"material": "amorphous Sb₄₀Ge₂₈Te₃₂", "family": "infrared chalcogenide glasses", "design": {"base": "Ge", "second": "Sb", "second_percent": 40, "third": "Te", "third_percent": 32, "fourth": null, "fourth_percent": 0}, "nominal_atomic_percent": {"Ge": 28.0, "Sb": 40.0, "Te": 32.0}, "method": "One cell of this glass, which learned potentials quenched from the melt and DFT then relaxed. One cell's values scatter about the glass's. The melts were cooled under a load, which was chosen to bring six trial glasses near their measured densities. So fast a quench leaves more disorder than a real glass has, and the composition may really crystallise or unmix. The cells were relaxed in r²SCAN+rVV10 at one k-point, without spin, first by VASP and then more tightly by our DFT code, which moved this cell's atoms by up to 0.51 Å. The density, the neighbours, the spectrum and HSE06's levels are our DFT code's, of the cells as it left them. The moduli, the formation energy and any dielectric constant are VASP's, of the cells as VASP had left them. A cell counts as relaxed if no force is over 0.15 eV/Å. A learned potential proposes how the ions follow a strain or a field, and directions in which it slides are pinned. That can leave one cell's modulus a fifth too high. The moduli are Voigt's averages, an upper bound. Neighbours are counted within 0.4 Å of the sum of their covalent radii but not across four-membered rings, and their means are over the atoms. The mean bond length averages each kind of bond's median. The formation energy is from the elements' crystals and molecules, whose runs had their own cutoff and k-meshes, with no correction. The electrons' responses are plain r²SCAN's. The spectrum is our DFT code's, of independent electrons on a 2×2×2 mesh, with the empty bands raised by HSE06's shift. Tauc's line is fitted where α is 100,000 to 400,000 per cm. The index is at 1550 nm, from that spectrum alone. The index leaves out the defects' absorption, below the Tauc gap or under 0.25 eV in r²SCAN. A nearly gapless cell's index can be a fifth from the others'. In plain r²SCAN this cell's gap is 0.28 eV at Γ, but 0.06 eV on the spectrum's mesh, so a gap at Γ overstates its band gap.", "check_against_measurements": {"summary": "Against measurements on chalcogenide films and glasses, this method's mean error, and its root-mean-square error in a change, were: density 3% low and 4% (32 cases, and 1 with no value); Young's modulus 14% low and 20% (32 cases); index 7% high and 11% (18 cases); dielectric constant κ 4% high and 24% (8 cases, and 2 with no value); Tauc gap 22% low and 29% (27 cases). Over amorphous materials of all sorts, they were 1% high and 2% for 50 bond lengths, and 1% high and 13% for 53 coordination numbers. Between like materials the Tauc gap did no better than predicting no change. There were too few cases to judge dielectric constant κ. No formation energy or thermal conductivity was compared. The check didn't have our DFT code's relaxation, spectra and levels, so the errors with those are untested.", "properties": {"density": {"bar": "met", "least_change_taken_as_resolved": "10%"}, "Young's modulus": {"bar": "missed, with an error in a change of 20%, against a bar of 13% and 44% for predicting no change", "least_change_taken_as_resolved": "22%"}, "refractive index": {"bar": "missed, with an error in a change of 11%, against a bar of 3.5% and 22% for predicting no change", "least_change_taken_as_resolved": "13%"}, "mean bond length": {"bar": "missed, with an error in a change of 2.7% among films, against a bar of 2% and 22% for predicting no change", "least_change_taken_as_resolved": "4%"}, "mean coordination number": {"bar": "missed, with an error in a change of 13% (15% among films), against a bar of 10% and 69% for predicting no change", "least_change_taken_as_resolved": "17%"}}, "failed": {"Tauc gap, between like materials": "an error in a change of 29%, against a bar of 9% and 24% for predicting no change"}}, "atoms_in_the_cell": {"Ge": 28, "Sb": 40, "Te": 32}, "density_g_per_cm3": 5.822, "youngs_modulus_gpa": null, "mean_coordination": 3.08, "mean_bond_length_angstrom": 2.752, "formation_energy_ev_per_atom": 0.091, "refractive_index": 5.414, "tauc_gap_ev": 0.298, "bulk_modulus_gpa": null, "shear_modulus_gpa": null, "hse06_gap_between_levels_at_gamma_ev": 0.427, "failures": ["It gave no response to a field. As VASP had left it, its gap in r²SCAN is under 0.25 eV, which is too narrow for a finite field."], "structure_from_the_learned_potential": {"cubic_cell_side_angstrom": 14.563, "positions_angstrom": {"Ge": [[0.517, 10.448, 7.38], [7.394, 1.156, 6.319], [3.524, 5.792, 9.454], [11.129, 6.226, 8.521], [13.234, 9.004, 6.616], [12.899, 2.327, 4.256], [13.381, 11.553, 13.515], [12.869, 8.945, 10.757], [1.215, 3.479, 6.716], [0.764, 2.615, 4.482], [3.909, 14.444, 4.924], [0.033, 12.961, 3.973], [2.236, 9.914, 9.16], [6.029, 5.531, 3.572], [6.089, 3.767, 8.864], [12.045, 10.303, 0.593], [1.498, 0.287, 4.747], [2.99, 13.439, 8.251], [5.202, 12.61, 13.956], [11.778, 8.615, 8.545], [4.418, 0.783, 8.78], [1.027, 14.412, 7.132], [0.896, 8.748, 0.673], [4.919, 1.533, 6.491], [0.794, 8.993, 10.962], [9.015, 2.824, 2.777], [0.502, 5.756, 7.332], [14.506, 0.282, 12.373]], "Sb": [[7.733, 9.02, 6.326], [3.442, 14.226, 0.689], [5.168, 13.422, 2.838], [5.092, 2.575, 0.592], [5.999, 10.159, 8.425], [13.475, 13.978, 0.171], [10.076, 10.566, 7.744], [3.996, 6.411, 0.522], [6.828, 7.304, 12.192], [12.567, 6.941, 2.105], [7.136, 0.682, 1.894], [4.841, 10.166, 3.268], [8.62, 9.614, 2.227], [2.607, 0.701, 12.222], [9.543, 3.455, 11.719], [4.206, 12.109, 6.283], [11.563, 3.295, 13.847], [10.938, 14.367, 10.275], [11.625, 2.578, 9.928], [4.138, 8.419, 13.04], [2.788, 2.517, 9.977], [4.395, 3.343, 3.303], [6.67, 14.426, 9.993], [9.73, 6.204, 10.838], [11.657, 10.422, 5.011], [6.777, 6.689, 1.308], [1.314, 10.484, 13.177], [13.643, 13.362, 10.261], [5.699, 7.56, 9.589], [8.219, 11.228, 9.949], [10.86, 13.423, 7.504], [11.836, 11.336, 11.414], [12.198, 6.811, 12.247], [2.269, 12.383, 10.555], [1.745, 4.401, 2.785], [10.912, 5.303, 5.89], [7.628, 13.699, 14.007], [13.588, 12.652, 6.805], [2.794, 3.376, 13.462], [0.321, 1.888, 8.641]], "Te": [[5.306, 7.658, 5.016], [4.973, 11.904, 11.392], [6.501, 1.268, 12.562], [13.611, 6.678, 5.365], [2.395, 7.47, 7.421], [8.401, 9.788, 12.327], [7.078, 13.193, 7.148], [3.82, 3.975, 6.516], [13.747, 9.727, 2.543], [8.341, 2.065, 8.686], [11.645, 4.044, 2.716], [10.244, 11.852, 1.615], [2.779, 8.109, 2.465], [11.849, 2.739, 6.629], [2.072, 6.723, 11.603], [7.576, 11.184, 4.409], [10.253, 8.077, 4.086], [7.935, 4.251, 4.869], [13.553, 5.578, 9.47], [12.304, 14.554, 3.388], [10.762, 7.952, 0.011], [7.423, 4.243, 0.139], [13.713, 2.788, 11.972], [10.815, 0.626, 14.003], [1.842, 10.778, 5.129], [1.026, 2.449, 0.913], [9.231, 0.564, 4.453], [5.546, 4.434, 11.44], [0.065, 6.325, 0.131], [5.812, 10.259, 0.528], [1.407, 12.453, 1.543], [7.423, 6.013, 8.048]]}}, "structure_relaxed_by_dft": {"cubic_cell_side_angstrom": 14.634, "positions_angstrom": {"Ge": [[0.391, 10.543, 7.5], [7.423, 1.272, 6.213], [3.435, 5.918, 9.39], [11.262, 6.325, 8.685], [13.149, 9.105, 6.749], [12.915, 2.384, 4.193], [13.641, 11.648, 13.895], [12.83, 9.018, 11.081], [1.204, 3.505, 6.693], [0.74, 2.554, 4.481], [3.871, 14.601, 5.013], [0.006, 12.855, 4.072], [2.108, 10.061, 9.317], [6.086, 5.608, 3.652], [6.187, 3.748, 8.815], [12.01, 10.153, 0.453], [1.45, 0.204, 4.777], [3.008, 13.532, 8.364], [5.334, 12.676, 13.973], [11.796, 8.778, 8.779], [4.446, 0.832, 8.82], [1.062, 14.526, 7.217], [0.863, 8.828, 0.682], [4.944, 1.627, 6.547], [0.678, 9.09, 11.138], [9.096, 2.785, 2.798], [0.489, 5.773, 7.338], [14.627, 0.357, 12.338]], "Sb": [[7.638, 9.003, 6.179], [3.464, 14.129, 0.652], [5.168, 13.671, 2.895], [5.238, 2.728, 0.671], [6.1, 10.208, 8.395], [13.856, 14.173, 0.131], [10.052, 10.639, 7.835], [3.939, 6.449, 0.535], [6.762, 7.244, 12.189], [12.724, 6.89, 2.051], [7.208, 0.787, 1.959], [4.422, 10.659, 2.974], [8.697, 9.771, 2.183], [2.664, 0.818, 12.242], [9.546, 3.304, 11.732], [4.224, 12.255, 6.352], [11.582, 2.986, 13.847], [10.974, 14.434, 10.181], [11.674, 2.587, 9.904], [4.097, 8.41, 13.059], [2.825, 2.572, 9.989], [4.418, 3.474, 3.376], [6.729, 14.537, 10.001], [9.724, 6.094, 10.903], [11.708, 10.415, 4.922], [6.726, 6.745, 1.319], [1.419, 10.558, 13.287], [13.68, 13.402, 10.328], [5.677, 7.606, 9.548], [8.268, 11.241, 10.098], [10.92, 13.411, 7.449], [12.038, 11.502, 11.779], [12.119, 6.697, 12.412], [2.257, 12.523, 10.685], [1.751, 4.454, 2.876], [11.029, 5.418, 6.066], [7.746, 13.833, 14.153], [13.692, 12.807, 6.823], [2.972, 3.479, 13.524], [0.37, 1.973, 8.666]], "Te": [[5.292, 7.706, 5.042], [5.043, 12.009, 11.422], [6.639, 1.303, 12.631], [13.64, 6.794, 5.464], [2.283, 7.609, 7.506], [8.559, 9.591, 12.306], [7.028, 13.321, 7.141], [3.808, 4.064, 6.639], [13.752, 9.717, 2.535], [8.402, 2.023, 8.682], [11.589, 4.093, 2.684], [10.41, 11.934, 1.653], [2.764, 8.181, 2.479], [11.859, 2.793, 6.596], [2.036, 6.84, 11.647], [7.577, 11.234, 4.377], [10.279, 8.145, 3.983], [7.973, 4.191, 4.851], [13.712, 5.654, 9.514], [12.185, 0.022, 3.38], [10.569, 7.062, 0.142], [7.52, 4.35, 0.151], [13.764, 2.856, 11.978], [11.185, 0.198, 13.918], [1.72, 10.866, 5.252], [1.201, 2.584, 0.889], [9.452, 0.44, 4.337], [5.585, 4.415, 11.334], [0.094, 6.386, 0.055], [5.78, 10.332, 0.472], [1.996, 12.018, 1.801], [7.456, 6.058, 8.049]]}}, "structure_as_vasp_had_left_it": {"cubic_cell_side_angstrom": 14.632, "positions_angstrom": {"Ge": [[0.408, 10.577, 7.484], [7.48, 1.271, 6.252], [3.412, 5.9, 9.4], [11.242, 6.312, 8.651], [13.179, 9.109, 6.73], [12.91, 2.352, 4.192], [13.6, 11.672, 13.839], [12.834, 9.016, 11.046], [1.202, 3.487, 6.696], [0.737, 2.57, 4.468], [3.903, 14.604, 5.028], [0.13, 12.906, 3.94], [2.138, 10.053, 9.297], [6.078, 5.608, 3.635], [6.176, 3.735, 8.836], [11.969, 10.174, 0.381], [1.497, 0.236, 4.755], [2.992, 13.509, 8.357], [5.314, 12.648, 14.036], [11.802, 8.76, 8.743], [4.442, 0.809, 8.828], [1.036, 14.489, 7.177], [0.885, 8.8, 0.666], [4.989, 1.611, 6.565], [0.685, 9.095, 11.115], [9.067, 2.795, 2.799], [0.494, 5.766, 7.313], [14.622, 0.365, 12.37]], "Sb": [[7.698, 8.98, 6.244], [3.454, 14.182, 0.656], [5.126, 13.625, 2.889], [5.209, 2.691, 0.681], [6.11, 10.224, 8.398], [13.829, 14.166, 0.17], [10.069, 10.662, 7.819], [3.916, 6.447, 0.581], [6.751, 7.246, 12.216], [12.713, 6.888, 2.045], [7.208, 0.732, 1.997], [4.821, 10.558, 3.267], [8.784, 9.717, 2.068], [2.666, 0.804, 12.265], [9.538, 3.352, 11.797], [4.213, 12.229, 6.326], [11.641, 3.057, 13.87], [10.958, 14.447, 10.278], [11.63, 2.609, 9.933], [4.093, 8.406, 13.086], [2.807, 2.554, 9.992], [4.388, 3.482, 3.372], [6.72, 14.491, 10.031], [9.703, 6.125, 10.888], [11.732, 10.463, 4.926], [6.729, 6.75, 1.304], [1.382, 10.574, 13.28], [13.687, 13.441, 10.323], [5.626, 7.631, 9.588], [8.279, 11.239, 10.096], [10.911, 13.457, 7.53], [12.005, 11.5, 11.71], [12.128, 6.69, 12.376], [2.238, 12.506, 10.682], [1.723, 4.484, 2.854], [11.021, 5.393, 6.017], [7.734, 13.805, 14.168], [13.63, 12.786, 6.766], [2.947, 3.473, 13.527], [0.348, 1.937, 8.651]], "Te": [[5.325, 7.778, 5.026], [5.017, 11.996, 11.48], [6.619, 1.278, 12.643], [13.643, 6.787, 5.432], [2.296, 7.594, 7.479], [8.565, 9.599, 12.318], [7.031, 13.301, 7.129], [3.818, 4.036, 6.67], [13.733, 9.722, 2.441], [8.41, 2.005, 8.757], [11.574, 4.073, 2.688], [10.423, 11.96, 1.66], [2.762, 8.223, 2.495], [11.858, 2.775, 6.599], [2.028, 6.84, 11.66], [7.583, 11.192, 4.302], [10.305, 8.164, 3.978], [7.948, 4.194, 4.879], [13.708, 5.653, 9.484], [12.196, 14.604, 3.389], [10.572, 7.05, 0.113], [7.501, 4.324, 0.168], [13.784, 2.872, 11.955], [11.154, 0.29, 13.917], [1.719, 10.874, 5.205], [1.183, 2.56, 0.9], [9.467, 0.415, 4.307], [5.567, 4.424, 11.345], [0.089, 6.369, 0.028], [5.802, 10.293, 0.528], [1.785, 12.172, 1.708], [7.394, 6.1, 8.049]]}}, "notes_on_the_results": {"why_null": "Values of youngs_modulus_gpa, bulk_modulus_gpa and shear_modulus_gpa that aren't known to be sound are left out."}, "run_times": ["melt and quench on a learned NEP in LAMMPS, and an anneal on PET-MAD-S 1.6, 6 runs (100 atoms): 703 to 983 s each on 4 vCPUs (Intel Xeon).", "r²SCAN+rVV10 relaxation in our DFT code, 6 runs (100 atoms): 49 to 110 s each on 8 vCPUs (AMD EPYC).", "r²SCAN optical spectrum and HSE06 levels in our DFT code, 6 runs (100 atoms): 121 to 201 s each on 16 vCPUs (AMD EPYC, Intel Xeon)."]}